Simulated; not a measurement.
{"material": "amorphous Sn₆₂Ga₂₀Hf₁₀Si₈ oxide", "nominal_atomic_percent": {"Ga": 6.9, "Hf": 3.45, "O": 65.52, "Si": 2.76, "Sn": 21.38}, "how_its_cells_were_made": "The learned potential PET-MAD-S 1.6 cooled 6 melts of about 100 atoms (starting temperature 3200 to 3800 K) at 70 to 84 K/ps, with its pressure corrected to DFT's, to 45% of their starting temperature, and then to 300 K in a few ps. VASP, in r²SCAN+rVV10 without spin, then relaxed each glass's atoms and volume at 0 K. Springs kept the hot anions from pairing. So fast a quench leaves more disorder than a real glass has, and the composition may really crystallise or unmix.", "cell": "Number 4 of 6. One cell's values scatter about the glass's.", "atoms_in_the_cell": {"Ga": 8, "Hf": 3, "O": 68, "Si": 3, "Sn": 22}, "structure": {"method": "A learned potential's quench, last relaxed in r²SCAN+rVV10 by our DFT code.", "cubic_cell_side_angstrom": 10.904, "positions_angstrom": {"Ga": [[4.68, 6.88, 10.0], [2.76, 8.52, 2.07], [1.15, 5.13, 9.31], [7.97, 10.39, 10.79], [10.56, 1.32, 0.17], [5.47, 0.39, 10.11], [6.74, 5.15, 0.1], [4.23, 5.76, 6.91]], "Hf": [[4.24, 2.7, 3.5], [1.98, 8.48, 10.12], [4.51, 6.47, 3.88]], "O": [[3.35, 6.72, 0.42], [3.09, 5.56, 5.34], [0.12, 1.61, 4.25], [2.54, 4.15, 10.12], [3.49, 4.1, 7.4], [3.95, 2.47, 5.48], [2.68, 6.92, 3.13], [9.07, 6.48, 9.07], [9.27, 2.6, 10.21], [5.33, 10.77, 8.31], [3.94, 0.74, 2.87], [10.03, 4.1, 3.37], [0.64, 7.74, 4.68], [4.27, 1.6, 10.62], [5.8, 2.62, 8.15], [6.56, 6.74, 2.74], [10.78, 7.95, 7.04], [5.96, 8.51, 7.36], [10.35, 9.55, 3.15], [6.23, 0.25, 5.78], [5.08, 4.27, 0.09], [2.55, 9.6, 3.62], [7.18, 1.11, 10.1], [10.5, 0.36, 8.04], [10.57, 2.89, 1.17], [1.05, 4.99, 7.47], [1.1, 0.89, 2.01], [2.21, 9.85, 8.48], [6.04, 2.12, 3.83], [5.55, 5.9, 5.57], [8.26, 8.66, 0.99], [0.95, 2.19, 6.78], [9.6, 10.79, 0.67], [1.32, 1.17, 10.29], [5.24, 8.25, 4.86], [2.91, 2.82, 1.7], [9.06, 3.86, 7.82], [8.75, 2.5, 5.36], [8.51, 1.95, 2.87], [10.75, 8.83, 10.13], [7.72, 5.94, 6.96], [8.16, 1.07, 7.44], [3.29, 1.68, 8.2], [4.03, 8.48, 9.46], [8.37, 4.71, 1.01], [10.03, 6.82, 2.32], [7.62, 4.41, 3.91], [3.76, 10.49, 6.02], [1.54, 6.89, 9.16], [6.48, 10.09, 3.16], [7.35, 4.55, 9.38], [8.43, 8.74, 6.75], [0.61, 5.21, 5.08], [1.36, 4.85, 1.99], [6.24, 6.94, 0.09], [4.57, 8.4, 2.46], [0.38, 10.32, 5.65], [4.87, 5.66, 8.68], [8.13, 9.55, 9.14], [6.15, 9.97, 0.3], [1.16, 8.09, 1.21], [3.15, 7.45, 6.93], [4.43, 4.72, 2.79], [8.81, 10.67, 5.12], [8.45, 7.43, 4.56], [2.23, 3.21, 4.1], [10.64, 4.92, 10.41], [2.92, 9.86, 0.65]], "Si": [[8.37, 5.28, 8.23], [9.66, 3.93, 0.24], [8.74, 3.21, 3.89]], "Sn": [[4.76, 1.33, 6.82], [0.82, 6.21, 3.34], [10.06, 1.18, 6.18], [1.49, 0.83, 8.28], [7.42, 0.75, 4.06], [3.98, 9.16, 7.56], [10.2, 8.79, 1.3], [4.24, 3.51, 9.18], [9.89, 8.84, 5.2], [4.57, 10.01, 4.06], [0.78, 2.97, 2.82], [9.6, 8.29, 8.59], [6.89, 7.38, 5.94], [2.85, 0.92, 0.96], [7.83, 2.53, 8.74], [7.19, 10.22, 7.42], [8.38, 5.96, 3.04], [3.22, 4.79, 1.09], [0.94, 10.76, 3.77], [2.03, 3.76, 6.02], [1.31, 6.71, 6.39], [6.38, 8.45, 1.62]]}}, "density": {"method": "The volume that VASP's r²SCAN+rVV10 gave after the learned potential's quench.", "known_error": "It was 4% from the measured density (root mean square) in 45 oxide glasses and dense films.", "g_per_cm3": 6.25}, "thermal_conductivity": {"method": "Calculated by the harmonic theory of Allen and Feldman, in r²SCAN+rVV10 without spin, by our plane-wave PAW DFT code. That relaxed the cell's atoms again at its volume, to 0.003 eV/Å, and found its force constants by perturbation theory, at 500 eV and Γ. They were interpolated to 4×4×4 wavevectors, with the long-ranged forces of the Born charges. A mode's diffusivity sums its couplings to the others by the heat flux, and we gave that sum's delta function a Gaussian's standard deviation of 1.1 meV, which is four spacings of the lower half of the modes. The modes have Bose–Einstein statistics, and the structure is frozen at every temperature. Anharmonicity, the long free paths of sound waves, any electrons' heat and a film's interfaces are left out.", "known_error": "It usually reads low, and it failed its check on films. For about 55 bulk oxide glasses at room temperature, it gave a median 0.8 of the measured value, and 0.65 to 1.1 for eight in ten. About a quarter of those were measured as diffusivities, which we multiplied by our own heat capacities. For 19 oxide and nitride films the median was 0.8 too, but that range was 0.5 to 1.6, and it predicted the changes between one laboratory's films no better than assuming none. In–Zn and In–Ga–Zn oxides read 0.45 to 0.75, and no oxide of Hf or Zr could be checked. Other temperatures are nearly unchecked, and the cold values can be much lower still, as Si₃N₄'s was at 100 K.", "at_300_k_w_per_m_k": 0.799, "along_x_y_and_z_at_300_k_w_per_m_k": [0.797, 0.82, 0.78], "by_temperature_w_per_m_k": {"100 K": 0.425, "150 K": 0.574, "200 K": 0.677, "250 K": 0.749, "300 K": 0.799, "400 K": 0.861, "500 K": 0.895, "600 K": 0.915}}, "dielectric_response": {"method": "Perturbation theory in r²SCAN+rVV10 by our DFT code, on a shifted 2×2×2 mesh, with the ions' part from the harmonic modes at Γ. One soft mode can dominate that part in a cell.", "known_error": "These weren't themselves checked against measurements. In 356 oxide cells both constants were a median 2% above those of a method in VASP, whose static constant erred by about 25% against measured oxides. That one was 1.6 to 1.8 times too high for five of nine films with much La or Zr, and only 0.4 to 0.6 of the four highest measured constants, those of Nb₂O₅, SrTa₂O₆, LaLuO₃ and a bismuth borate.", "electronic_dielectric_constant": 3.99, "static_dielectric_constant": 14.7, "mean_born_charges_e": {"Ga": 3.0, "Hf": 4.78, "O": -2.06, "Si": 3.39, "Sn": 4.15}}, "run_times": ["r²SCAN+rVV10 relaxation, perturbation theory with a field and Allen–Feldman sums in our DFT code (104 atoms): 745 s on 16 vCPUs (AMD EPYC)."]}